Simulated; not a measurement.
{"formula": "MgZnSe2", "space_group": "Pmc2_1", "property": "phonon spectrum", "method": {"name": "harmonic phonons by finite displacements in r²SCAN+rVV10", "program": "The DFT code for the forces and phonopy 4.13 for the interpolation, with our own scripts for the force constants and sums", "known_error": "In our tests of r²SCAN on insulators without moments, the highest optical frequency at Γ, without any longitudinal shift, was typically 1.3% from the measured one (91 crystals) and the entropy at 298 K 1.2% (62), with nine in ten within about 6 and 4%, but one soft polar mode was 30% too low."}, "notes": ["The force constants are from frozen waves at 8 distinct wavevectors, on a superlattice that is at least 8 Å across.", "The LO–TO splitting is from Born charges and ε∞ found by perturbation theory with r²SCAN.", "The optical frequencies at Γ are without the shift of the longitudinal modes.", "On a superlattice under 10 Å across the displacements may be off by 5% or more, since it has few of the long waves on which they rest.", "The sums over the modes are given whether or not the crystal survives to each temperature, and leave out anharmonicity and thermal expansion.", "An instability between the calculated wavevectors could be missed, as could a weak one to a uniform strain.", "The Debye temperature is that of a Debye spectrum with the same mean frequency, and can lie far from the usual one, which rests on the sound waves.", "The dispersion's lines are in the reciprocal axes of the conventional cell, and run from Γ up to the wave that doubles the primitive cell. A point with * is interpolated, which is least sure for the lowest branches, and can make a real mode imaginary. At ζ = 0 the longitudinal modes have their shift for that direction. On a superlattice under 10 Å across, a low mode with * can be off by half or more, as one was in our test of HfVGe.", "Wavevectors q are in the reciprocal axes of the conventional cell.", "The remaining notes are on the crystal's structure and ground state.", "The gap in r²SCAN+rVV10 is typically 20 to 30% too narrow, by our tests."], "values": {"has_imaginary_modes": false, "highest_frequency_cm-1": 336, "optical_frequencies_at_gamma_cm-1": [50, 55, 57, 73, 82, 98, 151, 174, 176, 191, 193, 195, 207, 212, 212, 276, 289, 289, 291, 294, 299], "highest_longitudinal_frequency_at_gamma_cm-1": 336, "frequencies_at_zone_boundary_cm-1": {"q = (0, 1/2, 0)": [34, 44, 47, 55, 66, 72, 89, 89, 107, 116, 163, 169, 191, 192, 200, 204, 213, 231, 274, 281, 287, 288, 305, 335], "q = (0, 0, 1/2)": [41, 41, 44, 44, 66, 66, 68, 68, 116, 116, 176, 176, 192, 192, 206, 206, 218, 218, 287, 287, 288, 288, 320, 320], "q = (1/2, 1/2, 0)": [52, 56, 71, 74, 77, 89, 93, 104, 147, 154, 172, 180, 190, 200, 201, 201, 209, 210, 275, 281, 289, 292, 300, 311], "q = (0, 1/2, 1/2)": [53, 53, 64, 64, 67, 67, 83, 83, 126, 126, 146, 146, 191, 191, 211, 211, 219, 219, 283, 283, 287, 287, 324, 324], "q = (1/2, 1/2, 1/2)": [64, 64, 68, 68, 70, 70, 72, 72, 170, 170, 178, 178, 196, 196, 198, 198, 212, 212, 281, 281, 296, 296, 310, 310], "q = (1/2, 0, 1/2)": [64, 64, 64, 64, 86, 86, 100, 100, 159, 159, 169, 169, 196, 196, 200, 200, 213, 213, 280, 280, 295, 295, 304, 304], "q = (1/2, 0, 0)": [70, 72, 84, 88, 89, 96, 102, 104, 134, 144, 163, 177, 186, 198, 200, 207, 207, 212, 273, 276, 291, 294, 296, 307]}, "dispersion_cm-1": {"(ζ, 0, 0)": {"ζ = 0": [0, 0, 0, 50, 55, 57, 73, 82, 98, 151, 174, 177, 191, 195, 207, 212, 212, 213, 275, 289, 291, 294, 299, 322], "ζ = 1/8*": [19, 21, 41, 60, 64, 73, 83, 84, 98, 151, 171, 173, 193, 193, 206, 210, 211, 215, 275, 288, 289, 292, 298, 321], "ζ = 1/4*": [39, 41, 67, 82, 83, 89, 92, 99, 108, 151, 165, 167, 191, 193, 206, 207, 210, 216, 274, 283, 289, 289, 298, 318], "ζ = 3/8*": [59, 60, 80, 88, 90, 95, 104, 108, 121, 154, 158, 170, 190, 194, 202, 207, 208, 214, 274, 278, 289, 291, 297, 312], "ζ = 1/2": [70, 72, 84, 88, 89, 96, 102, 104, 134, 144, 163, 177, 186, 198, 200, 207, 207, 212, 273, 276, 291, 294, 296, 307]}, "(0, ζ, 0)": {"ζ = 0": [0, 0, 0, 50, 55, 57, 73, 82, 98, 152, 174, 177, 191, 193, 195, 210, 212, 225, 275, 289, 289, 292, 294, 336], "ζ = 1/8*": [11, 12, 27, 50, 58, 60, 73, 79, 100, 147, 171, 179, 191, 193, 195, 209, 212, 226, 275, 288, 289, 289, 297, 336], "ζ = 1/4*": [22, 24, 50, 53, 61, 71, 73, 73, 103, 137, 167, 177, 191, 193, 196, 208, 212, 229, 275, 286, 288, 288, 301, 335], "ζ = 3/8*": [31, 36, 48, 62, 64, 73, 75, 86, 106, 124, 164, 172, 191, 193, 199, 206, 213, 231, 274, 283, 287, 288, 304, 335], "ζ = 1/2": [34, 44, 47, 55, 66, 72, 89, 89, 107, 116, 163, 169, 191, 192, 200, 204, 213, 231, 274, 281, 287, 288, 305, 335]}, "(0, 0, ζ)": {"ζ = 0": [0, 0, 0, 50, 55, 57, 73, 82, 99, 151, 174, 177, 191, 193, 196, 207, 212, 226, 285, 289, 289, 291, 299, 326], "ζ = 1/8*": [12, 13, 30, 50, 54, 58, 73, 79, 95, 154, 170, 177, 191, 193, 198, 207, 212, 226, 286, 289, 289, 289, 302, 325], "ζ = 1/4*": [24, 25, 49, 53, 58, 61, 72, 72, 88, 152, 167, 178, 191, 193, 201, 207, 214, 224, 286, 288, 288, 288, 308, 325], "ζ = 3/8*": [34, 35, 46, 49, 65, 67, 70, 71, 93, 137, 172, 178, 191, 192, 204, 207, 216, 221, 287, 287, 288, 288, 315, 323], "ζ = 1/2": [41, 41, 44, 44, 66, 66, 68, 68, 116, 116, 176, 176, 192, 192, 206, 206, 218, 218, 287, 287, 288, 288, 320, 320]}}, "density_of_states": {"bin_width_cm-1": 20, "percent_of_modes": [0, 2, 8, 14, 9, 3, 2, 5, 8, 9, 15, 1, 0, 3, 14, 7, 1]}, "mean_frequency_cm-1": 173, "mean_frequency_by_element_cm-1": {"Mg": 255, "Zn": 143, "Se": 147}, "debye_temperature_of_the_mean_frequency_K": 332, "widest_gap_cm-1": 42, "branch_groups": [{"branches": 18, "range_cm-1": [0, 231], "kinetic_energy_percent": {"Se": 61, "Zn": 33}}, {"branches": 6, "range_cm-1": [273, 336], "kinetic_energy_percent": {"Mg": 81, "Se": 18}}], "zero_point_energy_meV_per_atom": 32.2, "vibrational_free_energy_meV_per_atom": {"50 K": 31, "100 K": 27, "200 K": 7, "298 K": -24, "600 K": -161, "1000 K": -401}, "vibrational_entropy_J_per_K_mol_atoms": {"50 K": 4.6, "100 K": 12.5, "200 K": 25.5, "298 K": 34.4, "600 K": 51.2, "1000 K": 63.8}, "isochoric_heat_capacity_J_per_K_mol_atoms": {"50 K": 7.8, "100 K": 15.3, "200 K": 21.5, "298 K": 23.2, "600 K": 24.5, "1000 K": 24.8}, "isochoric_specific_heat_at_298_K_J_per_g_K": 0.375, "mean_on_site_force_constant_N_per_m": {"Mg": 103, "Zn": 97, "Se": 126}, "rms_displacement_along_one_axis_at_298_K_Å": {"Mg": 0.124, "Zn": 0.124, "Se": 0.111}, "rms_displacement_along_one_axis_at_0_K_Å": {"Mg": 0.06, "Zn": 0.05, "Se": 0.045}, "rms_displacement_by_axis_at_298_K_Å": {"Mg": {"a": 0.123, "b": 0.123, "c": 0.126}, "Zn": {"a": 0.124, "b": 0.126, "c": 0.122}, "Se": {"a": 0.112, "b": 0.112, "c": 0.11}}}, "structure": {"cell": {"a": 4.081, "b": 7.11, "c": 6.685}, "sites": [["Mg", "2a", 0, 0.1706, 0], ["Zn", "2b", 0.5, 0.3363, 0.4994], ["Se", "2a", 0, 0.1738, 0.3841], ["Se", "2b", 0.5, 0.3436, 0.8662]], "relaxed_in": "r²SCAN+rVV10", "starting_structure": "a calculated one from the Alexandria database"}, "ground_state": {"method": "r²SCAN+rVV10", "program": "dft", "energy_above_hull_meV_per_atom": 27, "magnetic_order": "none"}, "notes_on_the_results": {"notes": ["The zone's boundary is listed only where a wave doubles the cell. The softest mode there has 57% of its kinetic energy on Se and 38% on Zn, and moves the atoms mostly along a. Zn moves furthest."]}, "run_times": {"this_property": ["r²SCAN+rVV10 single point, 17 runs (8 atoms, 128 k-points): 25 to 35 s each on 4 vCPUs (AMD EPYC), summing to 8.8 min.", "r²SCAN+rVV10 single point, 48 runs (16 atoms): from 13 s (4×4×4 k-mesh) to 23 s (64 k-points) on 16 vCPUs (AMD EPYC), summing to 15 min.", "r²SCAN DFPT permittivity and Born charges with their ground state (8 atoms, 90 k-points, further k-points of its own for the field's response): 32 s on 16 vCPUs (AMD EPYC).", "phonopy, phonon spectrum and thermal properties from given force constants (8 atoms): 2 s on 4 vCPUs (AMD EPYC).", "phonopy, phonon density of states from given force constants (8 atoms): 2 s on 4 vCPUs (AMD EPYC).", "phonopy, phonon dispersion from given force constants (8 atoms): 1 s on 4 vCPUs (AMD EPYC).", "Together these used 4.7 vCPU-hours."]}}